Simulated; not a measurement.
{"formula": "LiCl", "space_group": "Fm-3m", "property": "sound speeds, the Debye temperature, and rough estimates of the thermal conductivity", "method": {"name": "Christoffel's equation for sound, starting from the crystal as relaxed in LAK", "program": "VASP 6.6.1", "run_in": "LAK", "by_quantity": ["Debye temperature, longitudinal speed of sound, transverse speed of sound: LAK, from the elastic constants"], "in_general": "The elastic constants, from strained cells in the ground state's own method, give the speeds and the Debye temperature. Cahill's model gives the conductivity of a glass, and Slack's formula a rough one for the crystal, with no scattering calculated and the anharmonicity guessed from Poisson's ratio. In our test on 51 measured crystals, with r²SCAN's elastic constants, Slack's was typically off by a factor of 2.6, either way. The ground state's own program gives the stresses. Our own scripts fit the elastic constants to them, and apply the published formulas.", "as_run": ["VASP left the PAW compensation charge out of the functional (LNOAUGXC), except in each run's rough start in PBEsol."]}, "structure": {"cell": {"a": 5.139}, "sites": [["Li", "4a", 0, 0, 0], ["Cl", "4b", 0.5, 0.5, 0.5]], "relaxed_in": "LAK", "starting_structure": "a measured one from the Crystallography Open Database"}, "values": {"longitudinal_sound_speed_of_a_polycrystal_in_km/s": 5.63, "shear_sound_speed_of_a_polycrystal_in_km/s": 3.3, "Debye_mean_of_the_sound_speeds_in_km/s": 3.64, "highest_sound_speed_in_any_direction_in_km/s": 5.92, "lowest_sound_speed_in_any_direction_in_km/s": 2.82, "acoustic_impedance_of_a_polycrystal_in_MRayl": 11.7, "Debye_temperature_from_the_elastic_constants_in_K": 422, "least_lattice_thermal_conductivity_at_300_K_by_Cahill's_model_in_W/(m_K)": 0.92, "lattice_thermal_conductivity_at_300_K_by_Slack's_formula_in_W/(m_K)": 13.2}, "notes_on_the_results": {"notes": ["Sound, from the elastic constants by VASP's LAK: in a polycrystal 5.63 km/s lengthwise and 3.30 in shear, from a bulk modulus of 35.7 GPa, a shear modulus of 22.6 GPa and a density of 2.08 g/cm³. Its acoustic impedance is 11.7 MRayl.", "The three waves' speeds in km/s are 5.27, 3.66 and 3.66 along a. Over all directions they range from 2.82 to 5.92.", "Debye temperature: 422 K, from a mean speed of 3.64 km/s, which is over the single crystal's directions and weights the slowest waves most.", "Cahill's model gives 0.92 W/(m K) at 300 K for the conductivity that its lattice would have as a glass, which is roughly the least that it could have.", "Slack's formula gives 13 W/(m K) at 300 K, for 2 atoms in the primitive cell and a Grüneisen parameter of 1.45, which is only guessed from Poisson's ratio, 0.24. No scattering of phonons was calculated.", "VASP left the PAW compensation charge out of the functional (LNOAUGXC), except in each run's rough start in PBEsol. The crystal was first relaxed again with that setting, which made its volume 0.3% smaller. This calculation doesn't test the error that LNOAUGXC itself brings.", "Each strained cell's stress is from a further run on its relaxed atoms, which was restarted until that stress changed by under 0.004 GPa."]}, "run_times": {"this_calculation": ["VASP, LAK single point for the elastic constants, 4 runs (2 atoms): from 70 s (5×5×5 k-mesh, light settings) to 1.8 min (8×8×8 k-mesh, restarted until its stress was steady) on 4 vCPUs, summing to 6.5 min.", "The learned potential PET-OMat, finite-difference Hessian to precondition DFT's relaxation for the elastic constants, 3 runs (2 atoms): 1 to 12 s each on 4 vCPUs (AMD EPYC), summing to 15 s.", "VASP, LAK relaxation for the elastic constants (2 atoms, 5×5×5 k-mesh, 3 steps): 3.6 min on 4 vCPUs (AMD EPYC).", "VASP, LAK relaxation in a fixed cell for the elastic constants, 2 runs (2 atoms, 8×8×8 k-mesh, 1 step): 93 s to 1.7 min each on 4 vCPUs (AMD EPYC).", "Together these used 54 vCPU-minutes."]}}